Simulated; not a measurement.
{"formula": "C10H8ClMnN3O2", "space_group": "P-1", "property": "altermagnetism and spin splitting", "method": {"name": "r²SCAN+rVV10", "program": "dft", "known_error": "Its classing of a given order agreed with a second analysis for all 137 antiferromagnets in our tests, so it is as sure as the calculated order and structure."}, "notes": ["These values belong to the calculated collinear order, which may well not be the real one, and another order would have others.", "The remaining notes are on the crystal's structure and ground state.", "Without a U, the gap in r²SCAN+rVV10 of a compound with moments on an open d shell can be several times too narrow.", "r²SCAN+rVV10 can choose the wrong magnetic order, or give one to a crystal that really has none."], "values": {"is_altermagnet": false, "largest_spin_moment_within_a_sphere_μB": 4.06}, "structure": {"cell": {"a": 7.579, "b": 7.927, "c": 9.268, "alpha": 94.69, "beta": 105.12, "gamma": 99.72}, "sites": [["Mn", "2i", 0.1581, 0.0833, 0.176], ["C", "2i", 0.1128, 0.7172, 0.9602], ["C", "2i", 0.1365, 0.2859, 0.4849], ["C", "2i", 0.1641, 0.3209, 0.6391], ["C", "2i", 0.2331, 0.2029, 0.7308], ["C", "2i", 0.2439, 0.0304, 0.5103], ["C", "2i", 0.2739, 0.0556, 0.6659], ["C", "2i", 0.2763, 0.6752, 0.0771], ["C", "2i", 0.28, 0.8794, 0.4317], ["C", "2i", 0.334, 0.7277, 0.479], ["C", "2i", 0.3349, 0.6308, 0.3484], ["O", "2i", 0.0312, 0.612, 0.8479], ["O", "2i", 0.0749, 0.8691, 0.9807], ["N", "2i", 0.1753, 0.1445, 0.4206], ["N", "2i", 0.2514, 0.8742, 0.2823], ["N", "2i", 0.2832, 0.7221, 0.2333], ["H", "2i", 0.08, 0.3714, 0.4075], ["H", "2i", 0.1298, 0.4361, 0.6872], ["H", "2i", 0.2554, 0.2257, 0.8519], ["H", "2i", 0.275, 0.5375, 0.0615], ["H", "2i", 0.329, 0.9609, 0.7338], ["H", "2i", 0.3685, 0.6941, 0.592], ["H", "2i", 0.3666, 0.505, 0.3266], ["H", "2i", 0.4027, 0.744, 0.055], ["Cl", "2i", 0.42, 0.2585, 0.1398]], "relaxed_in": "r²SCAN+rVV10", "starting_structure": "a measured one from the Crystallography Open Database"}, "ground_state": {"method": "r²SCAN+rVV10", "program": "dft", "energy_above_hull_meV_per_atom": 225, "magnetic_order": "antiferromagnetic"}, "notes_on_the_results": {"notes": ["In the calculated order, spins are opposed in all of the Mn–Mn pairs at 3.50 Å. The real crystal's pattern can be another.", "It isn't an altermagnet, since an inversion takes one spin's atoms to the other's, which makes the two spins' bands the same at every k-point. None of the orders that were searched is one.", "The remaining notes are on the crystal's structure and ground state.", "Its volume ends 6% smaller than in the measured structure from which it began. The calculation leaves out thermal and zero-point expansion."]}}